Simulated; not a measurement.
{"formula": "TiNb2AlB8", "space_group": "P6/mmm", "property": "plasma frequency and Fermi velocity", "method": {"name": "r²SCAN", "program": "The DFT code and BoltzTraP2 26.3.1", "known_error": "In our tests on 28 metals, its plasma frequencies missed the measured ones by 13% in the median and were mostly too high, most of all in the magnets Fe and FeSn, at 1.7 and 2.6 times the measured."}, "notes": ["BoltzTraP2 interpolated the bands from 1056 irreducible k-points. The sums over the Fermi surface are at 300 K, without spin–orbit coupling. The plasma frequency is Drude's, unscreened. All electrons are taken to have one mean free path λ, which isn't calculated. Correlations that make electrons heavier are left out."], "values": {"plasma_frequency_eV": 5.17, "rms_fermi_velocity_1e5_m_per_s": 6.51, "resistivity_times_mean_free_path_1e-16_ohm_m2": 13.0, "lowest_plasma_frequency_eV": 4.9, "highest_plasma_frequency_eV": 5.3, "resistivity_times_mean_free_path_along_best_axis_1e-16_ohm_m2": 12.2, "resistivity_times_mean_free_path_along_worst_axis_1e-16_ohm_m2": 14.8}, "structure": {"cell": {"a": 3.032, "c": 13.386}, "sites": [["Ti", "1a", 0, 0, 0], ["Nb", "2e", 0, 0, 0.2445], ["Al", "1b", 0, 0, 0.5], ["B", "4h", "1/3", "2/3", 0.119], ["B", "4h", "1/3", "2/3", 0.3791]], "relaxed_in": "r²SCAN", "starting_structure": "a calculated one, made by putting other elements into a structure from the Materials Project or the Crystallography Open Database and relaxing it with the learned potential PET-OMat"}, "ground_state": {"method": "r²SCAN", "program": "dft", "energy_above_hull_meV_per_atom": 23, "magnetic_order": "none"}, "notes_on_the_results": {"notes": ["The plasma frequency is 5.30 eV in the ab plane and 4.90 along c, with a root mean square of 5.17. On their own k-mesh, these sums have 0.21 states per eV and atom at the Fermi level.", "The resistivity times λ is 12.2 × 10⁻¹⁶ Ω m² in the ab plane and 14.8 along c, with a harmonic mean of 13.0."]}, "run_times": {"this_property": ["r²SCAN single point with band energies (12 atoms, 507 k-points, bands at 81 k-points): 10 s on 4 vCPUs (AMD EPYC).", "r²SCAN single point with band energies, 6 runs (12 atoms, 507 k-points): from 6 s (bands at 156 k-points) to 12 s (bands at 1,056 k-points) on 16 vCPUs (AMD EPYC), summing to 51 s.", "BoltzTraP2, band interpolation and Boltzmann transport, 4 runs (12 atoms, 6 bands): from 8 s (364 irreducible k-points) to 14 s (1,056 irreducible k-points) on 4 vCPUs (AMD EPYC), summing to 40 s.", "Together these used 17 vCPU-minutes."]}}